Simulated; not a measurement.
{"formula": "Y3ONS2", "space_group": "C2/m", "property": "point defect", "of": {"defect": "Mn on Y's site", "site": ["Y", "4i", 0.3895, 0, 0.0555]}, "method": {"name": "HSE06 supercell at one k-point, with the atoms held where r²SCAN left them after a search in PBEsol, and corrected for its size", "program": "VASP 6.6.1, with our DFT code for the band gap and the permittivities, and pydefect 0.10.1 for the correction", "known_error": "Twelve levels of V to Ni in five semiconductors, none an oxide or halide, lay 0.2 eV too near the valence band on average and up to 0.75."}, "notes": ["VASP then ran HSE06 on five of the defect's structures and on the perfect cell, with the atoms held. Those are the states that were stable in r²SCAN or might become so, with any other spin that lay lowest in PBEsol but that neither of the two could hold, and the hybrid hasn't tested any other charge. The valence-band top is the perfect cell's highest level, moved by r²SCAN's step from its k-point to the true top, and the gap of 3.2 eV is HSE06's by our DFT code.", "Only the nearest neighbours are listed, so longer bonds may be left out.", "The remaining notes are on the crystal's structure and ground state.", "The gap in r²SCAN is typically 20 to 30% too narrow, by our tests."], "caution": "Some of these results are doubtful; see the notes after them.", "values": {"host_band_gap_eV": 3.24, "stable_charges": [2, 1, 0, -1], "transition_levels": [{"charges": "+2/+1", "above_valence_band_eV": 0.31, "below_conduction_band_eV": 2.93}, {"charges": "+1/0", "above_valence_band_eV": 0.62, "below_conduction_band_eV": 2.62}, {"charges": "0/-1", "above_valence_band_eV": 1.46, "below_conduction_band_eV": 1.77}]}, "structure": {"cell": {"a": 15.134, "b": 3.825, "c": 9.522, "beta": 99.54}, "sites": [["Y", "4i", 0.0524, 0, 0.2625], ["Y", "4i", 0.1967, 0, 0.672], ["Y", "4i", 0.3895, 0, 0.0555], ["O", "4i", 0.4599, 0, 0.8613], ["N", "4i", 0.0951, 0, 0.8055], ["S", "4i", 0.2152, 0, 0.1519], ["S", "4i", 0.3648, 0, 0.5302]], "relaxed_in": "r²SCAN", "starting_structure": "a calculated one, made by putting other elements into a structure from the Materials Project or the Crystallography Open Database and relaxing it with the learned potential PET-OMat"}, "ground_state": {"method": "r²SCAN", "program": "our DFT code", "energy_above_hull_meV_per_atom": 7, "magnetic_order": "none"}, "notes_on_the_results": {"notes": ["Charges from +4 to −2 were calculated, in a supercell of 56 atoms whose images lie 9.5 Å apart. There, at one mean-value k-point, away from Γ, VASP relaxed 44 defect structures with PBEsol, and then, with r²SCAN, the best at each charge that the defect held. A relaxation stops, often at its first step in the second functional, once it is predicted to gain under 4 meV more in the first or 8 meV in the second, and that gain is counted. One that runs out of steps may have up to 50 meV left. The size correction (after Kumagai and Oba) uses a static permittivity of 12.4 to 14.9 by axis. Of three sites it is on the one that is lowest at a charge of +4, by 0.24 and 1.94 eV in PBEsol. Its other charges were started only there, and on another site its levels may differ.", "As the Fermi level rises through the gap, the defect's charge goes from +2 to +1, then 0, then −1. (+2/+1) lies 0.31 eV above the valence-band top and 2.93 eV below the conduction-band bottom. (+1/0) lies 0.62 eV above the valence-band top and 2.62 eV below the conduction-band bottom. (0/−1) lies 1.46 eV above the valence-band top and 1.77 eV below the conduction-band bottom.", "Counting from the valence-band top, the study from r²SCAN's energies, in the same gap, has (+2/+1) at 0.82 eV; (+1/0) at 1.06 eV; (0/−1) at 1.79 eV.", "At a charge of +2, with two unpaired electrons and 89% of the atoms' spin on one Mn, it has 2 N at 1.75 Å and 2 O at 1.81 to 1.87 Å, where Y had 2 O at 2.28 Å, 2 N at 2.32 Å and 3 S at 2.93 to 3.01 Å (of which 3 S are now 3.53 to 3.57 Å away), and lies 0.7 Å off the site. At a charge of +1, with three unpaired electrons and 90% of the atoms' spin on one Mn, it has 2 N at 1.82 Å and 2 O at 1.85 to 2.28 Å, where Y had 2 O at 2.28 Å, 2 N at 2.32 Å and 3 S at 2.93 to 3.01 Å (of which 3 S are now 3.32 to 3.51 Å away), and lies 0.6 Å off the site. At a charge of 0, with four unpaired electrons and 95% of the atoms' spin on one Mn, it has 1 O at 1.95 Å, 2 N at 1.96 Å and 1 S at 2.65 Å, where Y had 2 O at 2.28 Å, 2 N at 2.32 Å and 3 S at 2.93 to 3.01 Å (of which 1 O is now 2.91 Å away and 2 S are now 3.57 Å away), and lies 0.7 Å off the site. At a charge of −1, with five unpaired electrons and 95% of the atoms' spin on one Mn, it has 2 O at 2.16 to 2.30 Å, 2 N at 2.16 Å and 1 S at 3.12 Å, where Y had 2 O at 2.28 Å, 2 N at 2.32 Å and 3 S at 2.93 to 3.01 Å (of which 2 S are now 3.30 Å away), and lies 0.3 Å off the site.", "At a charge of +4 at least one starting structure didn't settle, or rearranged the whole cell, and is left out. Where Mn has a partly filled d or f shell, its levels are less sure, since its structures and spins come from semilocal functionals, and a hybrid too can misplace such a shell.", "HSE06 often makes so wide a gap too narrow, by a few tenths of an eV or, in the widest, by over 2 eV, so levels may lie further from one edge or both than is given, and one just inside the true gap may be missed."]}, "run_times": {"this_property": ["Our DFT code, r²SCAN single point (14 atoms, 36 k-points): 8 s on 4 vCPUs (AMD EPYC).", "Our DFT code, HSE06 single point with band energies (14 atoms, 36 k-points, bands at 3 k-points): 80 s on 16 vCPUs (AMD EPYC).", "Our DFT code, r²SCAN single point with band energies (14 atoms, 81 k-points, bands at 4 k-points): 13 s on 4 vCPUs (AMD EPYC).", "Our DFT code, r²SCAN DFPT Γ-point phonons, permittivity and Born charges with their ground state (14 atoms, 60 k-points, further k-points of its own for the field's response): 60 s on 16 vCPUs (AMD EPYC).", "pydefect, finite-size charge corrections, 45 runs: 1 to 4 s each on 4 vCPUs, summing to 1.8 min.", "Its runs, timed or not, include those on the perfect crystal, and the semilocal search for the defect's structures."]}}